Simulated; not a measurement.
{"material": "amorphous SiO₂/largely crystalline HfO₂ with an oxide layer of 50% Li and 50% Ti", "family": "dipole layers between amorphous silica and largely crystalline hafnia", "design": {"dopant": "Li", "codopant": "Ti", "share": 50}, "added_cations_1e14_per_cm2": {"Li": 3.63, "Ti": 3.63}, "method": "Learned potentials made this structure. NEP89 quenched the two films, and PET-MAD relaxed them, and then, with every mass set to 25 u, melted the middle of the stack at 5000 K, held it at 3200 K for 4.5 ps, cooled it to 1400 K in 9 ps and then to 100 K, and relaxed it. r²SCAN at 500 eV (PAW, Γ point, dipole correction) then relaxed it for up to 12 steps, towards 0.12 eV/Å. Atoms tagged 0 stayed where the potentials put them, and those tagged 2 moved as one body. The undoped stacks' and crystalline oxides' values were calculated beforehand in the DFT code, with the same PAW files. A threshold shift is the vacuum step of a blank, which is the same stack with a layer of HfO₂, less this stack's.", "check_against_measurements": "This method missed its check: for six elements, differences between mean shifts were 0.32 V off, where 0.25 was allowed and predicting no change gives 0.44. That supports a large change's direction, and not its size. The other quantities are unchecked. No measured shift was compared for Li. Measured with Ti alone, in other stacks: about +0.25 V for 1 nm of its oxide (Maeng et al., Applied Physics Letters 96, 082905, 2010).", "limits": "There is no silicon channel, gate metal or fixed charge, and the layer was put at the interface by hand. The potentials have no explicit long-range electrostatics. PET-MAD's energies favour large dipoles more than r²SCAN's do, so it probably exaggerates differences between layers. The slab's free faces can set its gap. The melt's height is fixed by an assumed volume for each oxide, which the added thickness mostly repeats.", "note": "This is one small glass. Its step scatters from glass to glass by 0.6 to 1.2 V, depending on the layer, so only the mean of many is a prediction. A state's shares are as the DFT code divides it among the atoms, and another division would give other shares.", "zero_of_the_shifts": "The blank only adds HfO₂ to HfO₂, which should shift nothing, yet its vacuum step lies 0.26 ± 0.05 V from that of the stack with no layer, for an unknown cause. So the zero of these shifts is unsure by about that much, and those from the blank were mostly more negative than the measured ones.", "threshold_shift_of_all_cells_V": {"mean": -0.652, "standard_error": 0.075, "cells": 128, "mean_from_the_stack_with_no_layer": -0.387}, "r2SCAN": {"vacuum_step_hafnia_less_silica_eV": -1.306, "slab_gap_eV": 3.548, "highest_filled_state_shares": {"O": 0.95, "Si": 0.0, "Hf": 0.05, "Li": 0.0, "Ti": 0.0}, "lowest_empty_state_shares": {"O": 0.2, "Si": 0.0, "Hf": 0.04, "Li": 0.0, "Ti": 0.76}, "threshold_shift_V": -0.286, "largest_force_left_eV_per_angstrom": 0.089, "dopants": {"Li": {"effective_coordination_number": 3.57, "oxygen_bond_angstrom": 1.979, "share_of_its_oxygens_on_Si": 0.0, "share_of_its_oxygens_on_Hf": 0.93}, "Ti": {"effective_coordination_number": 4.04, "oxygen_bond_angstrom": 1.856, "share_of_its_oxygens_on_Si": 0.21, "share_of_its_oxygens_on_Hf": 0.57}}, "Si_O_Si_bridges": 45, "oxygens_on_one_Si": 6, "O_O_bonds": 0}, "structure_from_the_learned_potentials": {"cell_angstrom": [10.5, 10.5, 28.0], "elements": "O O O Si O Si O Si O O O Si Si O Si O Si O O Si O O O Si Si O O O Si Si O Si O Si O Si O Si O Si O O Si O Si O O O O Si O O O O O O O O O O Si O Si O Si O O O O O Si O O O O O Hf O Hf Hf Hf Hf O O O O Hf O O Hf O O Hf O O Hf O O Hf O O O Hf O O O O Hf O Hf Hf O O O Hf O Hf O Hf O Hf O O Hf O O O O O O O O O O Hf Hf O Hf O Hf O O Hf O Li O O Li O O O Ti Ti O Ti O O O Li O Ti Li", "tags": "000101100101110000010110110111000110101010011011010010101100001101010001111121112211212122222212221121112121221222111212111222212112112122122112111111111111111111", "positions_angstrom": [[5.747, 2.725, 7.517], [1.735, 3.892, 5.548], [0.318, 4.396, 7.694], [6.14, 3.22, 9.008], [6.294, 5.914, 7.377], [4.701, 4.37, 11.351], [1.618, 3.635, 9.818], [0.259, 4.372, 6.067], [9.318, 0.576, 5.286], [6.592, 7.846, 11.918], [5.131, 6.697, 5.281], [9.723, 8.518, 10.78], [0.742, 4.839, 9.171], [1.474, 1.562, 11.477], [8.843, 1.992, 5.946], [10.344, 5.91, 5.664], [7.461, 5.685, 8.479], [9.013, 8.357, 5.926], [1.593, 8.544, 7.65], [6.882, 8.108, 10.329], [6.5, 4.325, 5.326], [5.608, 8.857, 9.674], [9.364, 7.523, 11.969], [5.953, 2.95, 5.928], [1.6, 7.742, 9.051], [6.677, 1.361, 12.683], [3.918, 0.04, 8.513], [9.957, 4.998, 10.213], [9.606, 4.303, 11.661], [4.196, 8.941, 8.878], [9.634, 3.344, 5.457], [9.035, 6.769, 6.128], [1.346, 0.962, 8.319], [1.827, 3.138, 11.335], [6.562, 6.279, 13.789], [6.416, 5.857, 5.747], [0.105, 7.868, 9.613], [2.049, 9.017, 6.168], [6.534, 2.073, 10.086], [10.226, 0.905, 8.35], [7.115, 6.592, 9.766], [4.352, 7.884, 7.62], [3.193, 3.701, 6.276], [1.732, 6.121, 9.03], [5.473, 6.976, 12.813], [0.735, 9.336, 5.31], [2.934, 8.371, 9.772], [4.648, 5.923, 11.85], [9.304, 1.963, 7.516], [6.988, 2.501, 11.611], [8.743, 6.346, 7.701], [9.842, 10.011, 7.623], [0.642, 3.91, 12.226], [4.4, 3.028, 5.363], [8.254, 8.973, 10.185], [3.531, 5.275, 6.757], [4.96, 4.133, 9.736], [3.312, 3.59, 11.813], [7.236, 1.981, 5.611], [2.794, 10.474, 6.275], [9.833, 9.723, 6.023], [7.792, 6.409, 5.173], [0.059, 0.728, 11.337], [8.511, 3.122, 11.491], [3.943, 6.858, 6.383], [9.851, 1.098, 9.912], [7.516, 4.09, 8.796], [5.902, 10.099, 15.495], [2.828, 7.73, 5.57], [3.059, 2.506, 7.398], [2.815, 0.906, 7.628], [9.591, 0.9, 12.599], [7.554, 3.277, 17.377], [0.717, 9.999, 18.227], [9.097, 7.485, 14.659], [5.818, 3.243, 15.385], [0.526, 5.578, 22.397], [4.074, 8.06, 16.86], [5.558, 3.946, 17.265], [0.352, 1.372, 18.736], [2.277, 8.243, 21.292], [7.525, 5.579, 22.397], [2.235, 2.407, 19.129], [7.995, 1.641, 15.087], [7.527, 6.832, 20.813], [5.977, 0.472, 18.363], [9.275, 8.242, 21.295], [3.975, 0.733, 14.287], [7.524, 4.108, 21.009], [5.772, 2.992, 21.299], [0.525, 9.358, 21.009], [9.274, 4.431, 22.824], [7.527, 0.327, 22.403], [7.523, 1.581, 20.821], [2.089, 8.86, 15.236], [0.526, 0.326, 22.403], [5.78, 9.68, 22.824], [2.275, 4.429, 22.826], [2.214, 3.728, 17.421], [0.488, 2.474, 17.144], [7.528, 9.36, 21.006], [5.773, 8.037, 19.214], [7.52, 7.028, 18.648], [4.507, 8.023, 13.548], [5.77, 1.624, 22.775], [7.639, 8.33, 17.156], [2.274, 6.872, 22.764], [9.395, 9.179, 17.372], [5.775, 6.874, 22.767], [4.024, 5.579, 22.395], [2.16, 8.885, 17.362], [4.022, 4.106, 21.007], [9.273, 9.678, 22.827], [9.277, 1.622, 22.775], [9.729, 1.035, 14.541], [9.253, 8.118, 19.17], [4.131, 9.342, 14.961], [2.273, 1.619, 22.778], [5.968, 1.396, 14.566], [5.773, 4.433, 22.821], [4.167, 1.305, 18.663], [6.044, 5.84, 17.816], [3.243, 0.027, 17.51], [2.273, 2.989, 21.302], [0.525, 6.831, 20.812], [4.026, 6.832, 20.812], [2.278, 9.677, 22.822], [5.674, 2.92, 19.138], [9.278, 6.872, 22.769], [8.925, 0.51, 18.106], [2.481, 7.847, 19.046], [0.525, 1.579, 20.82], [0.748, 4.898, 18.104], [0.945, 6.226, 14.379], [9.273, 2.991, 21.301], [4.251, 6.888, 18.518], [4.022, 1.58, 20.82], [5.778, 8.243, 21.293], [3.682, 5.041, 17.915], [4.028, 0.326, 22.402], [4.03, 9.359, 21.008], [9.35, 2.811, 19.199], [7.466, 1.759, 18.694], [0.525, 4.106, 21.01], [6.064, 9.39, 17.278], [10.042, 9.809, 15.481], [0.285, 9.632, 11.31], [2.595, 2.073, 14.606], [0.397, 7.688, 16.886], [0.637, 2.393, 14.37], [2.129, 4.085, 15.45], [0.574, 4.309, 14.57], [8.314, 6.77, 13.283], [3.982, 2.586, 17.147], [0.457, 7.788, 15.043], [8.793, 5.532, 18.326], [9.102, 5.102, 12.974], [9.674, 4.35, 15.739], [7.836, 3.495, 15.459], [5.999, 3.735, 12.069], [9.634, 4.142, 17.651], [0.212, 6.58, 18.905]]}, "structure_after_r2SCAN": {"cell_angstrom": [10.5, 10.5, 28.0], "elements": "O O O Si O Si O Si O O O Si Si O Si O Si O O Si O O O Si Si O O O Si Si O Si O Si O Si O Si O Si O O Si O Si O O O O Si O O O O O O O O O O Si O Si O Si O O O O O Si O O O O O Hf O Hf Hf Hf Hf O O O O Hf O O Hf O O Hf O O Hf O O Hf O O O Hf O O O O Hf O Hf Hf O O O Hf O Hf O Hf O Hf O O Hf O O O O O O O O O O Hf Hf O Hf O Hf O O Hf O Li O O Li O O O Ti Ti O Ti O O O Li O Ti Li", "tags": "000101100101110000010110110111000110101010011011010010101100001101010001111121112211212122222212221121112121221222111212111222212112112122122112111111111111111111", "positions_angstrom": [[5.747, 2.725, 7.517], [1.735, 3.892, 5.548], [0.318, 4.396, 7.694], [6.177, 3.184, 9.012], [6.294, 5.914, 7.377], [4.82, 4.309, 11.396], [1.747, 3.65, 9.788], [0.259, 4.372, 6.067], [9.318, 0.576, 5.286], [6.573, 7.932, 11.843], [5.131, 6.697, 5.281], [9.799, 8.506, 10.737], [0.833, 4.826, 9.145], [1.626, 1.52, 11.338], [8.843, 1.992, 5.946], [10.344, 5.91, 5.664], [7.461, 5.685, 8.479], [9.013, 8.357, 5.926], [1.593, 8.544, 7.65], [6.917, 8.126, 10.281], [6.5, 4.325, 5.326], [5.673, 8.89, 9.582], [9.479, 7.729, 12.098], [5.953, 2.95, 5.928], [1.642, 7.708, 9.039], [6.932, 1.231, 12.622], [3.918, 0.04, 8.513], [10.065, 4.958, 10.197], [9.714, 4.252, 11.63], [4.22, 8.946, 8.867], [9.634, 3.344, 5.457], [9.035, 6.769, 6.128], [1.346, 0.962, 8.319], [1.941, 3.107, 11.288], [6.786, 6.359, 13.769], [6.416, 5.857, 5.747], [0.144, 7.692, 9.64], [2.049, 9.017, 6.168], [6.628, 2.021, 10.05], [10.226, 0.905, 8.35], [7.129, 6.588, 9.765], [4.352, 7.884, 7.62], [3.193, 3.701, 6.276], [1.832, 6.095, 8.953], [5.635, 6.981, 12.807], [0.735, 9.336, 5.31], [2.966, 8.356, 9.764], [4.828, 5.849, 11.914], [9.304, 1.963, 7.516], [7.124, 2.414, 11.572], [8.743, 6.346, 7.701], [9.842, 10.011, 7.623], [0.737, 3.818, 12.205], [4.4, 3.028, 5.363], [8.33, 8.927, 10.13], [3.531, 5.275, 6.757], [5.022, 4.086, 9.773], [3.404, 3.558, 11.834], [7.236, 1.981, 5.611], [2.794, 10.474, 6.275], [9.833, 9.723, 6.023], [7.792, 6.409, 5.173], [0.203, 0.702, 11.252], [8.635, 3.056, 11.483], [3.943, 6.858, 6.383], [9.874, 1.148, 9.912], [7.516, 4.09, 8.796], [6.3, 9.884, 15.449], [2.828, 7.73, 5.57], [3.059, 2.506, 7.398], [2.815, 0.906, 7.628], [9.872, 0.751, 12.617], [7.992, 2.97, 17.337], [1.182, 9.715, 18.16], [9.474, 7.203, 14.785], [6.25, 3.051, 15.342], [0.969, 5.226, 22.34], [4.464, 7.708, 16.845], [5.994, 3.658, 17.242], [0.784, 1.07, 18.672], [2.72, 7.891, 21.236], [7.968, 5.227, 22.34], [2.678, 2.056, 19.051], [8.411, 1.407, 15.037], [7.969, 6.479, 20.757], [6.418, 0.162, 18.302], [9.718, 7.89, 21.238], [4.36, 0.628, 14.315], [7.966, 3.755, 20.953], [6.215, 2.64, 21.242], [0.967, 9.006, 20.953], [9.717, 4.079, 22.768], [7.97, -0.025, 22.346], [7.966, 1.229, 20.765], [2.438, 8.606, 15.237], [0.968, -0.026, 22.347], [6.223, 9.328, 22.768], [2.718, 4.077, 22.77], [2.662, 3.402, 17.365], [0.934, 2.127, 17.041], [7.971, 9.008, 20.949], [6.209, 7.727, 19.164], [7.952, 6.74, 18.596], [4.655, 7.966, 13.591], [6.213, 1.271, 22.719], [8.06, 8.053, 17.116], [2.716, 6.519, 22.708], [9.82, 8.881, 17.322], [6.218, 6.522, 22.71], [4.467, 5.227, 22.338], [2.577, 8.533, 17.342], [4.465, 3.754, 20.95], [9.716, 9.326, 22.771], [9.72, 1.269, 22.719], [10.165, 0.832, 14.544], [9.694, 7.811, 19.109], [4.448, 9.277, 15.043], [2.715, 1.267, 22.721], [6.376, 1.196, 14.539], [6.215, 4.081, 22.764], [4.602, 0.965, 18.57], [6.486, 5.535, 17.791], [3.755, -0.326, 17.318], [2.716, 2.637, 21.245], [0.968, 6.478, 20.755], [4.468, 6.48, 20.755], [2.72, 9.325, 22.766], [6.102, 2.581, 19.084], [9.72, 6.52, 22.712], [9.368, 0.203, 18.064], [2.903, 7.511, 19.027], [0.968, 1.227, 20.763], [1.185, 4.545, 18.066], [1.306, 5.954, 14.295], [9.716, 2.639, 21.244], [4.685, 6.565, 18.478], [4.465, 1.228, 20.763], [6.221, 7.891, 21.236], [4.119, 4.712, 17.875], [4.47, -0.026, 22.346], [4.473, 9.007, 20.952], [9.791, 2.507, 19.137], [7.903, 1.445, 18.64], [0.968, 3.754, 20.953], [6.488, 9.082, 17.215], [10.43, 9.551, 15.417], [0.439, 9.631, 11.029], [3.03, 1.978, 14.491], [0.818, 7.38, 16.848], [1.09, 2.175, 14.226], [2.576, 3.823, 15.408], [1.01, 4.054, 14.542], [8.559, 6.768, 13.368], [4.43, 2.263, 17.082], [0.852, 7.519, 15.009], [9.239, 5.242, 18.255], [9.186, 5.131, 12.853], [10.082, 4.047, 15.674], [8.24, 3.249, 15.412], [6.097, 3.594, 12.081], [10.054, 3.839, 17.594], [0.63, 6.238, 18.847]]}, "run_times": ["melt and quench of 2 cells with the learned potential PET-MAD, 64 runs (162 atoms): 2,114 to 5,623 s each on 4 vCPUs (AMD EPYC, Intel Xeon).", "r²SCAN relaxation, 128 runs (162 atoms): 72 to 1,006 s each on 16 vCPUs (AMD EPYC, Intel Xeon).", "HSE06 single point, 4 runs (162 atoms): 407 to 1,090 s each on 16 vCPUs (AMD EPYC, Intel Xeon)."]}